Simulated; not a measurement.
{"formula": "Sr3Cr2NbO9", "space_group": "P-3m1", "property": "lattice thermal conductivity", "of": {"temperature_K": 300}, "method": {"name": "harmonic phonons by finite displacements in r²SCAN+U", "program": "Our DFT code for the forces and phonopy 4.13 for the interpolation, with our own scripts for the force constants and sums", "known_error": "In our tests of r²SCAN, 11 of 136 crystals with a measured structure had an imaginary mode, and in 7 crystals whose lowest mode was at 20i to 73i cm⁻¹, VASP's lay within 9 cm⁻¹ of it."}, "notes": ["Its magnetic state has less symmetry than its space group, as has any distortion that comes with it, which can split modes, and where it makes two kinds of one named point, the softer is listed.", "The remaining notes are on the crystal's structure and ground state.", "r²SCAN+U can choose the wrong magnetic order, or give one to a crystal that really has none."], "caution": "Some of these results are doubtful; see the notes after them.", "structure": {"cell": {"a": 5.513, "c": 6.769}, "sites": [["Sr", "1a", 0, 0, 0], ["Sr", "2d", "1/3", "2/3", 0.322], ["Cr", "2d", "1/3", "2/3", 0.8425], ["Nb", "1b", 0, 0, 0.5], ["O", "3e", 0.5, 0, 0], ["O", "6i", 0.1683, 0.8317, 0.669]], "relaxed_in": "r²SCAN+U (U = 1 eV on Cr)", "starting_structure": "a calculated one from the Alexandria database"}, "values": {"conductivity_W_per_m_K": null}, "ground_state": {"method": "r²SCAN+U", "program": "our DFT code", "energy_above_hull_meV_per_atom": 17, "magnetic_order": "antiferromagnetic"}, "notes_on_the_results": {"notes": ["No conductivity was calculated, since the Boltzmann equation needs every phonon to be real.", "With so small a gap the electrons are smeared by 0.15 eV, as a metal's are, which can put some of them across it.", "There are imaginary modes at 4 of the 8 wavevectors that were calculated. The lowest calculated mode is 440i cm⁻¹ at Γ. It has 84% of its kinetic energy on O and 13% on Cr. O moves furthest. So the crystal, as calculated, would distort at 0 K.", "In a magnet with a gap, an imaginary mode of over half the spectrum's highest frequency may mean that the electrons' calculated state is itself unstable, or nearly so, to another order of charges or orbitals. Its size may then be far off, and it needn't show that the real crystal distorts.", "The remaining notes are on the crystal's structure and ground state.", "The pattern of the opposed spins is in doubt, since the order that was lowest in rougher runs seems to lack a change of structure by which the ground state gained.", "In its magnetic order, a distortion strains the crystal by up to 1.0% and shifts atoms by up to 0.05 Å, which is averaged out in the structure that is given.", "In our tests on oxides of tetravalent or pentavalent Cr, so narrow a gap in r²SCAN with a U was typically a quarter of HSE06's. So it may be several times too narrow, though the only one that we could set against measurement was too wide."]}, "run_times": {"this_property": ["Our DFT code, r²SCAN+U single point, 234 runs (spin-polarised): from 97 s (30 atoms, 192 k-points) to 10 min (60 atoms, 96 k-points) on 16 vCPUs, summing to 21 h.", "phonopy, phonon spectrum and thermal properties from given force constants (15 atoms): 3 s on 4 vCPUs (AMD EPYC).", "phonopy, phonon density of states from given force constants (15 atoms): 2 s on 4 vCPUs (AMD EPYC).", "Together these used 342 vCPU-hours."]}}